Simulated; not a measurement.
{"formula": "La6Sn2TeSe3", "space_group": "C2/m", "property": "Mössbauer parameters", "of": {"nucleus": "119Sn"}, "method": {"name": "r²SCAN+rVV10", "program": "dft", "known_error": "In our tests its isomer shifts missed 27 measured ones by 0.12 mm/s on average, and its splittings were typically a quarter off, and too large for tin(II)."}, "notes": ["The parameters are for atoms at rest. Velocities are for the γ ray of 23.87 keV. The splitting has the sign of eQVzz, for the excited level's tabulated quadrupole moment Q of −132 mb (Stone, IAEA, INDC(NDS)-0833, 2021).", "The isomer shift is against CaSnO₃ or SnO₂, from the density at the nucleus by a straight line that is fitted to the measured shifts of 27 sites. How well it ranks similar crystals hasn't been tested.", "Spin–orbit coupling is left out, which can move the gradients at and beside Sn and Te. In our tests it moved some heavy elements' by next to nothing, and Bi's in Bi₂Se₃ by over half."], "values": {"sites": {"Sn": {"isomer_shift_mm_per_s": 1.99, "quadrupole_splitting_mm_per_s": 0.05}}}, "structure": {"cell": {"a": 19.431, "b": 4.489, "c": 8.914, "beta": 102.59}, "sites": [["La", "4i", 0.1655, 0, 0.5869], ["La", "4i", 0.1708, 0, 0.0827], ["La", "4i", 0.4995, 0, 0.2624], ["Sn", "4i", 0.3346, 0, 0.6691], ["Te", "2a", 0, 0, 0], ["Se", "2c", 0, 0, 0.5], ["Se", "4i", 0.3347, 0, 0.1655]], "relaxed_in": "r²SCAN+rVV10", "starting_structure": "a calculated one from the Alexandria database"}, "ground_state": {"method": "r²SCAN+rVV10", "program": "dft", "energy_above_hull_meV_per_atom": 23, "magnetic_order": "none"}, "notes_on_the_results": {"notes": ["At Sn, a coarser mesh of k-points changes the quadrupole splitting by 0.02 mm/s.", "So its gradient, in 10²¹ V/m², isn't given as a value: Vzz = −0.57 along b and η = 0.65.", "By Löwdin's projections, Sn's valence shell holds 1.38 s and 3.21 p electrons, of which the p orbital along the axis of Vzz holds 1.06 electrons, and the two across it 1.08 each on average. These counts move charge from anions to cations, so they compare only between sites with like neighbours, and to about 0.03 electron. In our tests an imbalance of under 0.2 electron followed the gradient poorly. In a few test crystals an s electron was worth about +3.6 mm/s of shift, and a p electron −0.4."]}, "run_times": {"this_property": ["r²SCAN+rVV10 single point with electric field gradients, 2 runs (12 atoms): 21 s (270 k-points) and 51 s (588 k-points) on 16 vCPUs (AMD EPYC).", "r²SCAN+rVV10 single point (12 atoms, 270 k-points): 32 s on 16 vCPUs (AMD EPYC).", "Together these used 28 vCPU-minutes."]}}